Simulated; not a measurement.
{"formula": "Sr5Nb4O15", "space_group": "P-3c1", "property": "relaxed structure and ground state", "method": {"name": "revPBE", "program": "dft", "in_general": "The crystal is relaxed with density functional theory in a plane-wave PAW code, using revPBE, a GGA functional, with spin. DFT starts from a learned potential's guess (PET-MAD or PET-OMat) where that lies near the starting structure, and from the starting structure too where the guess goes far. A few collinear magnetic orders are tried wherever a moment survives, and the relaxation keeps the starting symmetry unless such an order lowers it. All this is at 0 K, for perfectly ordered crystals, without zero-point energy, spin–orbit coupling, a Hubbard U or long-range dispersion forces."}, "structure": {"cell": {"a": 5.745, "c": 23.447}, "sites": [["Sr", "2a", 0, 0, 0.25], ["Sr", "4d", "1/3", "2/3", 0.0289], ["Sr", "4d", "1/3", "2/3", 0.3576], ["Nb", "4c", 0, 0, 0.0917], ["Nb", "4d", "1/3", "2/3", 0.1976], ["O", "6f", 0.4559, 0, 0.25], ["O", "12g", 0.0951, 0.3279, 0.4434], ["O", "12g", 0.1188, 0.334, 0.6546]], "relaxed_in": "revPBE", "starting_structure": "a measured one from the Crystallography Open Database", "before_relaxation": {"space_group": "P-3c1", "cell": {"a": 5.666, "c": 22.968}, "sites": [["Sr", "2a", 0, 0, 0.25], ["Sr", "4d", "1/3", "2/3", 0.0311], ["Sr", "4d", "1/3", "2/3", 0.3578], ["Nb", "4c", 0, 0, 0.0908], ["Nb", "4d", "1/3", "2/3", 0.1972], ["O", "6f", 0.4639, 0, 0.25], ["O", "12g", 0.1096, 0.3327, 0.4443], ["O", "12g", 0.1252, 0.3339, 0.6535]]}}, "values": {"volume_Å3_per_atom": 13.96, "density_g_per_cm3": 5.2, "formation_energy_eV_per_atom": -2.775, "band_gap_eV": 2.94, "least_direct_gap_eV": 2.98, "magnetic_order": "none"}, "measured": ["Measured at an unlisted temperature: a = 5.666 Å and c = 22.968 Å (Teneze et al., Zeitschrift für Kristallographie - New Crystal Structures 215, 11, 2000; COD 8101224). The relaxed volume is 5.0% larger. In the measured cell, the relaxed fractional coordinates put every atom within 0.08 Å of its measured place."], "notes_on_the_results": {"notes": ["Relaxed Sr₅Nb₄O₁₅: space group P-3c1, 48 atoms in the primitive cell, 13.96 Å³ per atom, 5.20 g/cm³", "Neighbours: Sr1 has 12 O (3 at 2.62, 6 at 2.80 and 3 at 3.13 Å) [SrO₁₂ cuboctahedron]. Sr2 has 6 O (3 at 2.56 and 3 at 2.65 Å) [6 more O at 3.33 to 3.39 Å]. Sr3 has 12 O (6 at 2.61 to 2.65 and 6 at 3.03 to 3.16 Å) [distorted SrO₁₂ cuboctahedron]. Nb1 has 6 O (3 at 1.87 and 3 at 2.24 Å) [NbO₆ octahedron, uneven bonds, angles 81 to 102°]. Nb2 has 6 O (3 at 1.96 and 3 at 2.08 Å) [NbO₆ octahedron, angles 87 to 96°]. O1 has 2 Nb at 2.08 Å (166° apart) and 4 Sr (1 at 2.62, 2 at 3.03 and 1 at 3.13 Å). O2 has 1 Nb at 1.87 Å and 3 Sr (1 at 2.56 and 2 at 2.65 Å). O3 has 2 Nb at 1.96 and 2.24 Å (162° apart) and 3 Sr (1 at 2.61, 1 at 2.80 and 1 at 3.16 Å). The shortest Sr–Nb distance is 3.52 Å and Sr–Sr 3.58 Å.", "Formation energy: −2.775 eV per atom, from fcc Sr (space group Fm-3m, ferromagnetic in revPBE, unlike the real metal), bcc Nb (space group Im-3m) and O₂ molecules.", "Magnetism: no moments survive from a start with parallel spins.", "Band gap (revPBE): 2.94 eV, indirect, from M to Γ. The least direct gap is 2.98 eV, at Γ."]}, "run_times": {"this_calculation": ["The learned potential PET-MAD, first guess at the structure, which DFT may not use (48 atoms): 15 s on 4 vCPUs (AMD EPYC).", "revPBE single point (48 atoms, 16 k-points, spin-polarised): 22 s on 4 vCPUs (AMD EPYC).", "revPBE single point (48 atoms, 98 k-points): 16 s on 16 vCPUs (AMD EPYC).", "revPBE relaxation (48 atoms, 16 k-points, 9 steps): 11 s on 16 vCPUs (AMD EPYC).", "revPBE single point with band energies, 2 runs (48 atoms, 16 k-points): 15 s (bands at 27 k-points) and 17 s (bands at 26 k-points) on 16 vCPUs (AMD EPYC).", "Together these used 18 vCPU-minutes."]}}